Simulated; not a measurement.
{"formula": "AlN", "space_group": "Fm-3m", "property": "point defect", "of": {"defect": "interstitial N"}, "method": {"name": "r²SCAN supercell at one k-point, searched from several starting structures in PBEsol, corrected for its size, and set against HSE06's band edges", "program": "VASP 6.6.1, with our DFT code for the band edges and the permittivity, and pydefect 0.10.1 for the correction", "known_error": "This sort of defect wasn't checked systematically, but donors' levels deeper than 0.1 eV were 0.4 eV from measured ones on average, and anion vacancies' 0.6 eV, and localised holes were up to 0.8 eV too deep; formation energies were 0.5 eV off for Schottky and Frenkel pairs, nearly all in halides, and a like calculation of neutral oxygen vacancies was 0.8 eV off."}, "notes": ["Aligned by the mean electrostatic potential, HSE06's valence-band top lies 0.67 eV below r²SCAN's, and its conduction-band bottom 0.14 eV below r²SCAN's, whose gap is 5.53 eV with the supercell's settings. Unless it is said below, a deep level stays put while those edges move, so its depth changes by that edge's shift.", "N₂ is taken as no richer than at 1000 K and 1 bar, and all else is at 0 K.", "The remaining notes are on the crystal's structure and ground state.", "A real form can lie above another if it is made at high pressure or temperature. DFT can also misrank two forms, as r²SCAN puts rutile above anatase, and hcp Co above bcc.", "The gap in r²SCAN is typically 20 to 30% too narrow, by our tests."], "caution": "Some of these results are doubtful; see the notes after them.", "values": {"host_band_gap_eV": 6.06, "stable_charges": [2, 1, 0, -1], "transition_levels": [{"charges": "+2/+1", "above_valence_band_eV": 0.19, "below_conduction_band_eV": 5.87}, {"charges": "+1/0", "above_valence_band_eV": null, "below_conduction_band_eV": null}, {"charges": "0/-1", "above_valence_band_eV": 2.24, "below_conduction_band_eV": 3.82, "kind": "hole localised at the defect"}], "formation_energy_with_fermi_level_at_valence_band_top_eV": {"+2": 5.37, "+1": 5.56, "0": 6.71, "-1": 8.95, "-3": 21.7}, "formation_energy_with_fermi_level_in_mid_gap_eV": 5.92, "growth_for_these_energies": {"favours_the_defect": "most", "chemical_potentials_from_elements_at_0_K_eV": {"N": -1.03}, "in_equilibrium_with": ["N₂ gas at 1000 K and 1 bar"]}, "opposite_growth": {"chemical_potentials_from_elements_at_0_K_eV": {"N": -2.92}, "in_equilibrium_with": ["elemental Al"], "adds_to_formation_energy_eV": 1.89}, "unpaired_electrons": {"+2": 1, "+1": 0, "0": 1, "-1": 0}, "capture_of_a_carrier": {"charge_before": 0, "captures": "electron", "zero_phonon_line_eV": 3.82, "relaxation_energy_eV": 0.97, "mean_phonon_energy_meV": 119, "huang_rhys_factor": 8.2, "classical_barrier_to_nonradiative_capture_eV": 2.09, "emission_peak_if_radiative_eV": 2.85, "emission_width_at_300_K_eV": 0.81}}, "structure": {"cell": {"a": 4.038}, "sites": [["Al", "4a", 0, 0, 0], ["N", "4b", 0.5, 0.5, 0.5]], "relaxed_in": "r²SCAN", "starting_structure": "a calculated one from the Materials Project"}, "ground_state": {"method": "r²SCAN", "program": "our DFT code", "energy_above_hull_meV_per_atom": 169, "magnetic_order": "none"}, "notes_on_the_results": {"notes": ["Charges from +3 to −3 were calculated, in a supercell of 78 atoms whose images lie 9.5 Å apart. There, at one mean-value k-point, away from Γ, VASP relaxed 20 defect structures with PBEsol, and then, with r²SCAN, the best at each charge that the defect held. A relaxation stops, often at its first step in the second functional, once it is predicted to gain under 4 meV more in the first or 8 meV in the second, and that gain is counted. One that runs out of steps may have up to 50 meV left. The size correction (after Kumagai and Oba) uses a static permittivity of 17.9.", "The level (+1/0) isn't settled, since if the localised hole comes out too deep, it comes out too near the valence band. The crossing (+1/−1) doesn't depend on that, and lies 1.69 eV above the valence-band top. At the level (0/−1) the hole is localised on and around one N (one with 3 Al neighbours). Its energy is taken from the orbital that it empties, in the distorted cell with that orbital filled, since r²SCAN would spread it out, and moves with the valence-band top from r²SCAN to HSE06.", "At a charge of −1, it has 1 N at 1.40 Å. At a charge of +1, it has 1 N at 1.24 Å. At a charge of +2, with one unpaired electron and 60% of the atoms' spin on two N, it has 1 N at 1.22 Å. At a charge of 0 the defect has the localised hole. 32% of its orbital is on one N, with 32% on another N nearby. The first N's 3 bonds to Al, of 1.81 Å, lengthen by between 0.01 and 0.10 Å.", "At a charge of −3 it or the atoms near it can rearrange, but the best such structure that was found misses being stable by 0.64 eV where it comes nearest: it has 4 Al at 1.77 Å.", "From its element at 0 K, whatever else that would form, it costs 1.03 eV less.", "At a charge of 0 the defect can capture an electron from the conduction-band bottom, which frees 3.82 eV. The atoms then move, by 0.9 amu^½ Å in mass-weighted distance, and give 0.97 eV to phonons, so the emission peaks at 2.85 eV. Of that relaxation, 0.32 eV is the correction for the cell's size, mostly for the ions' polarisation beyond it. The motion and its forces are only those within the cell. By the forces that set off that motion, the phonons' mean energy is 119 meV, and so the Huang–Rhys factor is 8.2. That makes the band 0.80 eV wide at half its height in the cold, and 0.81 eV at 300 K. The two states' parabolas cross 2.1 eV up, which is the classical barrier to capture without light. Any error in HSE06's gap passes into these energies. Stiff modes rule the phonons' mean energy, so the Huang–Rhys factor is a lower bound. In our tests in GaN, this method's emission peaks were 0.15 to 0.9 eV too low.", "That near the valence-band top, and at so high a charge, (+2/+1) may not lie in the gap at all, given the error of the correction for the cell's size.", "These numbers aren't settled, and are only for information. Counted from the valence-band top, the runs put the level (+1/0) at 1.15 eV.", "With the Fermi level at the valence-band top, the formation energy is 16.45 eV at a charge of −2. By these runs that charge is never stable, and in a larger cell the defect may not keep it.", "The level (+2/+1) lies inside r²SCAN's own valence band, and would leave the gap if it moved with that edge to HSE06's. The charge 0 may not be stable, since its hole moves with a band edge that may lie far beyond HSE06's. Each charge's spin was chosen at a k-point that splits degenerate levels, and in PBEsol unless another came close there, so a higher one may be the true one. Only the nearest neighbours are listed, so longer bonds may be left out. HSE06 often makes so wide a gap too narrow, by a few tenths of an eV or, in the widest, by over 2 eV, so levels may lie further from one edge or both than is given, and one just inside the true gap may be missed. The edges' error also passes into the formation energies of charged states, and of those with a shallow or localised carrier.", "The remaining notes are on the crystal's structure and ground state.", "The crystal lies 169 meV per atom above another structure of this formula, a measured one (COD 9008860) in space group P6_3mc."]}, "run_times": {"this_property": ["Our DFT code, r²SCAN single point (2 atoms, 8×8×8 k-mesh): 4 s on 4 vCPUs (Intel Xeon).", "Our DFT code, HSE06 single point with band energies (2 atoms, 7×7×7 k-mesh, bands at 1 k-point): 4 s on 16 vCPUs (AMD EPYC).", "Our DFT code, r²SCAN single point with band energies (2 atoms, 10×10×10 k-mesh, bands at 4 k-points): 2 s on 4 vCPUs (AMD EPYC).", "Our DFT code, r²SCAN DFPT Γ-point phonons, permittivity and Born charges with their ground state (2 atoms, 8×8×8 k-mesh, further k-points of its own for the field's response): 5 s on 4 vCPUs (AMD EPYC).", "pydefect, finite-size charge corrections, 29 runs: 1 to 4 s each on 4 vCPUs, summing to 66 s.", "Its runs, timed or not, include those on the perfect crystal, and any on an element, but not those behind its hull of competing phases."]}}